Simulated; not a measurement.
{"formula": "Nb3WB4", "space_group": "Pm", "property": "relaxed structure and formation energy", "method": {"name": "r²SCAN", "program": "dft", "known_error": "On alloys and other crystals with few anions or none in our tests, it missed measured formation enthalpies by 0.05 eV per atom and volumes by 1.5% on average. Its competing phases and elements may have used any of our builds. Put on one zero, their energies agreed within 0.13 meV per atom in nine of ten, but about one magnetic run in fifty ended in another state."}, "notes": ["A learned potential took the relaxation's first steps, and DFT finished it. No distortion of lower symmetry was looked for, except any that an order of spins or orbitals brings, so the crystal may be unstable against one.", "The values with spin–orbit coupling rest on a further run, with no atom moved. All the others leave it out.", "The hull is built from a list of measured and predicted phases of these elements, in the same method. Most of those were relaxed by a learned potential and then loosely by DFT, which in a few left the potential's cell as it was.", "In our tests the cohesive energies of 22 transition metals missed by 0.4 eV per atom on average, and a compound carries its elements' errors in proportion.", "The states at the Fermi level are averaged over about 0.1 eV.", "A label such as Nb1 counts that element's sites, in the structure's order.", "The formation energy is relative to bcc Nb, bcc W and α-rhombohedral B.", "Our list of phases has no other structure of this formula, so none was compared."], "values": {"formation_energy_eV_per_atom": -0.745, "energy_above_hull_meV_per_atom": 0, "cohesive_energy_eV_per_atom": 7.25, "band_gap_eV": 0.0, "states_at_fermi_level_per_eV_per_atom": 0.27, "unenhanced_sommerfeld_coefficient_mJ_per_K2_per_mol_of_atoms": 0.64, "density_g_per_cm3": 9.44, "volume_Å3_per_atom": 11.12, "magnetic_order": "none", "formation_energy_with_spin_orbit_eV_per_atom": -0.74, "band_gap_with_spin_orbit_eV": 0.0, "states_at_fermi_level_with_spin_orbit_per_eV_per_atom": 0.28, "dimensions_of_bonding": 3, "is_polar": true, "nearest_neighbours_Å": {"B–B": 1.88, "W–B": 2.35, "Nb–B": 2.37}, "neighbours": {"Nb1": "7 B at 2.39 to 2.55 Å, 2 W at 2.88 Å and 8 Nb at 2.95 to 3.29 Å", "Nb2": "7 B at 2.37 to 2.54 Å, 6 Nb at 2.88 to 3.29 Å and 4 W (2 at 2.94 and 2 at 2.95 Å)", "Nb3": "7 B at 2.39 to 2.57 Å, 8 Nb at 2.88 to 3.16 Å and 2 W at 3.25 and 3.27 Å", "W": "7 B at 2.35 to 2.59 Å, 8 Nb at 2.88 to 3.27 Å and 2 W at 3.16 Å", "B1, B2 and B3": "2 B at 1.88 Å (114° apart), 2 W at 2.35 to 2.59 Å and 5 Nb at 2.37 to 2.55 Å", "B4": "2 B at 1.88 Å (114° apart), 1 W at 2.38 Å and 6 Nb (1 at 2.39, 4 at 2.40 and 1 at 2.57 Å)"}, "lowest_mixture_of_other_formulas": [{"formula": "NbB", "space_group": "Cmcm", "share_of_atoms": 0.5, "formation_energy_eV_per_atom": -0.851, "structure_is_from": "the Materials Project"}, {"formula": "NbWB2", "space_group": "Amm2", "share_of_atoms": 0.5, "formation_energy_eV_per_atom": -0.634, "structure_is_from": "the Materials Project"}], "energy_above_that_mixture_meV_per_atom": -3}, "structure": {"cell": {"a": 4.642, "b": 3.156, "c": 6.072, "beta": 90.57}, "sites": [["Nb", "1a", 0, 0, 0], ["Nb", "1a", 0.2557, 0, 0.497], ["Nb", "1b", 0.5004, 0.5, 0.8477], ["W", "1b", 0.755, 0.5, 0.3482], ["B", "1a", 0.4842, 0, 0.1427], ["B", "1a", 0.7746, 0, 0.6352], ["B", "1b", 0.2801, 0.5, 0.2072], ["B", "1b", 0.9775, 0.5, 0.7025]], "relaxed_in": "r²SCAN", "before_relaxation": {"source": "a guess, made by putting other elements into another crystal's structure, and relaxing or resizing it with learned potentials", "space_group": "Pm", "cell": {"a": 4.651, "b": 3.163, "c": 6.084, "beta": 90.66}, "sites": [["Nb", "1a", 0, 0, 0], ["Nb", "1a", 0.2532, 0, 0.4968], ["Nb", "1b", 0.5006, 0.5, 0.8467], ["W", "1b", 0.7513, 0.5, 0.3482], ["B", "1a", 0.4826, 0, 0.1441], ["B", "1a", 0.7727, 0, 0.6356], ["B", "1b", 0.2798, 0.5, 0.2056], ["B", "1b", 0.9745, 0.5, 0.6994]]}}, "notes_on_the_results": {"notes": ["The relaxed crystal is itself among the listed phases, one built by analogy with a form of Ti₃MoB₄.", "No lower state came from starting with parallel spins."]}, "run_times": {"relaxation_and_ground_state": ["The learned potential PET-MAD, first guess at the structure, which DFT may not use (8 atoms): 19 s on 4 vCPUs (Intel Xeon).", "r²SCAN single point, 4 runs (8 atoms): from 6 s (336 k-points, light settings) to 17 s (336 k-points, spin-polarised, light settings) on 4 vCPUs (AMD EPYC), summing to 47 s.", "r²SCAN single point (8 atoms, 960 k-points): 11 s on 16 vCPUs (AMD EPYC).", "r²SCAN relaxation, 2 runs (8 atoms, 6 steps): 6 s (384 k-points) and 17 s (960 k-points) on 16 vCPUs (AMD EPYC).", "r²SCAN single point with band energies (8 atoms, 500 k-points, bands at 616 k-points): 13 s on 16 vCPUs (AMD EPYC).", "r²SCAN single point with density of states (8 atoms, 200 k-points, 1,600-point k-mesh for the density of states): 10 s on 16 vCPUs (AMD EPYC).", "r²SCAN+SOC single point with density of states (8 atoms, 200 k-points, 1,600-point k-mesh for the density of states): 37 s on 16 vCPUs (AMD EPYC).", "Together these used 29 vCPU-minutes."]}}